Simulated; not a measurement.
{"material": "monolayer MoSi₂N₄ on 1T-TaSe₂", "family": "contacts to monolayer semiconductors", "design": {"channel": "MoSi2N4", "contact": "1T-TaSe2", "face": null}, "system": "monolayer MoSi₂N₄ on 1T-TaSe₂", "channel": "MoSi₂N₄", "contact": "1T-TaSe₂", "contact_structure": "1T", "contact_face": "(0001)", "method": "One unstrained sheet on a slab of the contact, relaxed in r²SCAN+rVV10 by our DFT code, with 0.1 eV of Gaussian smearing, from a structure that the learned potential PET-MAD had chosen and relaxed. The Fermi level and the electrostatic potential are from r²SCAN+rVV10 single points in our DFT code. The work of separation is from r²SCAN+rVV10 single points on the whole and its two parts, in our DFT code. The free sheet's HSE06 band edges, from our DFT code, with corrections for spin–orbit coupling and the k-mesh from r²SCAN+rVV10 in VASP 6.6.1 (our patched build), are placed by the electrostatic potential at the sheet's innermost atoms. The values are the cells' weighted mean. The contact's top face has distorted and its underside hasn't, so the change in the vacuum level is counted from that top face, with the sheet removed and the contact's atoms left in place. That face's work function is from a single point on each bare slab, in r²SCAN+rVV10 in our DFT code, and wasn't checked against experiment.", "check_against_measurements": {"summary": "Against published spectra of 18 monolayers on clean conductors (such as those of Bruix et al.), hole barriers were 0.20 eV off (root mean square, and 0.64 at worst), and the change from one channel to another 0.13 eV off, while three monolayer transistors' electron barriers (Xing et al. and Liu et al.) were 0.16 to 0.63 eV under the calculated ones. The change from one contact to another is much less sure: in those spectra it was 0.23 eV off, no better than predicting no change (0.20), and in devices, mostly of thicker flakes that were calculated as one sheet, it was 0.34 eV off against 0.42, a gain that rests on one laboratory's series, with only 5 of 14 large calculated changes measured at half their size or more. One more measured contact gave no result, as its relaxation didn't settle. A later comparison, with one spectrum each of MoSSe, WSSe, PtTe₂, phosphorene, arsenene and PbI₂ (such as that of Sakano et al.), was worse: their hole barriers were 0.38 eV off (0.73 for phosphorene), and a change of channel 0.41 eV, against 0.73 for predicting none. Beyond those, only the dichalcogenides of Mo and W, PtSe₂, InSe and GaSe were compared. The other properties, the metallic compounds and most of the other contacts weren't.", "properties": {"electron barrier": {"bar": "missed, with an error of 0.23 eV in a change of contact in spectra, against 0.20 for predicting no change, though it met the bar in devices and, over all the spectra, for a change of channel", "least_change_taken_as_resolved": "0.45 eV"}, "hole barrier": {"bar": "missed, with an error of 0.23 eV in a change of contact in spectra, against 0.20 for predicting no change, though it met the bar in devices and, over all the spectra, for a change of channel", "least_change_taken_as_resolved": "0.45 eV"}}, "failed": {"a barrier's change between two contacts, against spectra": "an error in a change of 0.23 eV, against a bar of 0.40 and 0.20 for predicting no change, though it beat that against devices"}}, "limits": "This is an ideal, clean and static contact to an undoped sheet, unlike a metal that is evaporated straight onto one. The free sheet's edges are moved rigidly, which leaves out the contact's screening of the gap and the mixing of their states. Barriers read from transistors can be far lower. Only pure Fe, Co and Ni have spin, and no charge density wave is looked for, though a contact's free top layer can relax into one. The sheet can shift one thin slab's work function by up to about 0.3 eV.", "definitions": "The electron barrier is the sheet's conduction edge less the Fermi level, and the hole barrier the Fermi level less its valence edge. The spacing is between the two facing planes of atoms. Each element of the sheet's lower face counts as a plane of its own, and the spacing is to the mean height of whichever lies lower. The work of separation parts the two without letting either relax.", "free_sheet": {"structure": "MoSi₂N₄ type (α₁)", "lattice_A": [2.889, 2.889], "ionisation_energy_eV": 5.873, "electron_affinity_eV": 3.496}, "values": {"electron_barrier_eV": 1.379, "hole_barrier_eV": 0.998, "work_function_of_slab_underside_eV": 4.823, "work_function_of_bare_top_face_eV": 5.034, "vacuum_level_change_on_adding_sheet_eV": -0.157, "rigid_work_of_separation_J_per_m2": 0.306, "spacing_between_outer_planes_A": 3.359}, "cells": [{"contact_thickness": "2 layers", "contact_strains": [-0.0039, -0.0039], "area_A2": 93.98, "weight": 1, "values": {"electron_barrier_eV": 1.379, "hole_barrier_eV": 0.998, "work_function_of_slab_underside_eV": 4.823, "work_function_of_bare_top_face_eV": 5.034, "vacuum_level_change_on_adding_sheet_eV": -0.157, "rigid_work_of_separation_J_per_m2": 0.306, "spacing_between_outer_planes_A": 3.359}, "largest_force_eV_per_A": 0.039, "structure_from_learned_potential": {"cell_A": [[-2.889, 10.009, 0.0], [-7.223, -7.507, 0.0], [0.0, 0.0, 34.197]], "symbols": ["Mo", "N", "Si", "N", "N", "Si", "N", "Mo", "N", "Si", "N", "N", "Si", "N", "Mo", "N", "Si", "N", "N", "Si", "N", "Mo", "N", "Si", "N", "N", "Si", "N", "Mo", "N", "Si", "N", "N", "Si", "N", "Mo", "N", "Si", "N", "N", "Si", "N", "Mo", "N", "Si", "N", "N", "Si", "N", "Mo", "N", "Si", "N", "N", "Si", "N", "Mo", "N", "Si", "N", "N", "Si", "N", "Mo", "N", "Si", "N", "N", "Si", "N", "Mo", "N", "Si", "N", "N", "Si", "N", "Mo", "N", "Si", "N", "N", "Si", "N", "Mo", "N", "Si", "N", "N", "Si", "N", "Se", "Se", "Se", "Se", "Se", "Se", "Se", "Se", "Se", "Ta", "Ta", "Ta", "Ta", "Ta", "Ta", "Ta", "Ta", "Ta", "Se", "Se", "Se", "Se", "Se", "Se", "Se", "Se", "Se", "Se", "Se", "Se", "Se", "Se", "Se", "Se", "Se", "Se", "Ta", "Ta", "Ta", "Ta", "Ta", "Ta", "Ta", "Ta", "Ta", "Se", "Se", "Se", "Se", "Se", "Se", "Se", "Se", "Se"], "positions_A": [[-8.127, 3.188, 23.692], [-8.127, 4.856, 24.955], [-8.127, 4.855, 26.689], [-6.682, 4.022, 27.195], [-8.126, 4.857, 22.431], [-8.123, 4.857, 20.691], [-6.678, 4.021, 20.199], [-9.57, 5.69, 23.694], [-9.572, 7.359, 24.956], [-9.572, 7.358, 26.691], [-8.127, 6.524, 27.196], [-9.571, 7.36, 22.436], [-9.568, 7.362, 20.7], [-8.124, 6.528, 20.203], [-11.016, 8.193, 23.697], [-11.017, 9.862, 24.957], [-11.016, 9.86, 26.691], [-9.571, 9.026, 27.196], [-11.018, 9.863, 22.436], [-11.017, 9.863, 20.699], [-9.572, 9.031, 20.207], [-6.682, 5.689, 23.694], [-6.683, 7.358, 24.957], [-6.682, 7.358, 26.691], [-5.237, 6.524, 27.196], [-6.682, 7.36, 22.437], [-6.68, 7.36, 20.701], [-5.236, 6.522, 20.209], [-8.126, 8.192, 23.696], [-8.128, 9.861, 24.957], [-8.127, 9.86, 26.691], [-6.682, 9.026, 27.196], [-8.127, 9.862, 22.436], [-8.125, 9.862, 20.7], [-6.681, 9.027, 20.204], [-9.572, 10.695, 23.695], [-9.573, 12.363, 24.955], [-9.572, 12.362, 26.69], [-8.127, 11.529, 27.196], [-9.572, 12.363, 22.432], [-9.57, 12.362, 20.692], [-8.122, 11.528, 20.201], [-5.238, 8.192, 23.697], [-5.238, 9.861, 24.956], [-5.238, 9.86, 26.691], [-3.792, 9.027, 27.196], [-5.238, 9.862, 22.436], [-5.237, 9.862, 20.7], [-3.795, 9.026, 20.203], [-6.682, 10.694, 23.696], [-6.683, 12.363, 24.957], [-6.682, 12.362, 26.691], [-5.237, 11.529, 27.196], [-6.682, 12.363, 22.437], [-6.679, 12.362, 20.701], [-5.233, 11.531, 20.205], [-8.127, 13.195, 23.695], [-8.128, 14.865, 24.956], [-8.127, 14.864, 26.691], [-6.682, 14.031, 27.196], [-8.127, 14.864, 22.436], [-8.123, 14.862, 20.699], [-6.676, 14.03, 20.206], [-2.348, 8.193, 23.695], [-2.349, 9.862, 24.955], [-2.348, 9.86, 26.69], [-0.904, 9.027, 27.195], [-2.349, 9.862, 22.431], [-2.348, 9.863, 20.692], [-0.904, 9.027, 20.199], [-3.792, 10.694, 23.694], [-3.793, 12.363, 24.956], [-3.793, 12.362, 26.69], [-2.348, 11.528, 27.195], [-3.792, 12.365, 22.434], [-3.789, 12.366, 20.696], [-2.346, 11.532, 20.197], [-5.237, 13.196, 23.696], [-5.238, 14.865, 24.958], [-5.238, 14.864, 26.692], [-3.793, 14.03, 27.196], [-5.238, 14.866, 22.439], [-5.235, 14.866, 20.706], [-3.79, 14.037, 20.204], [-6.682, 15.698, 23.697], [-6.683, 17.368, 24.957], [-6.682, 17.367, 26.692], [-5.237, 16.533, 27.197], [-6.684, 17.369, 22.439], [-6.682, 17.368, 20.703], [-5.239, 16.534, 20.21], [-1.922, 6.736, 16.637], [-4.423, 4.157, 16.65], [-0.941, 3.29, 16.64], [-6.751, 1.671, 16.704], [-3.406, 0.781, 16.898], [-0.022, -0.004, 16.71], [-5.748, -1.653, 16.892], [-5.354, 7.546, 16.89], [-7.727, 5.018, 16.718], [-2.445, 4.72, 15.222], [-4.75, 1.954, 15.11], [-1.668, 1.184, 15.114], [-6.961, -0.349, 15.106], [-3.873, -1.109, 15.1], [-3.664, 8.124, 15.109], [-6.087, -3.41, 15.105], [-5.883, 5.83, 15.107], [-8.208, 3.08, 14.988], [-7.716, -2.216, 13.504], [-2.905, 2.774, 13.499], [-6.812, -5.511, 13.565], [-5.279, 0.254, 13.317], [-1.982, -0.567, 13.32], [-8.697, 1.058, 13.578], [-4.342, -3.014, 13.314], [-3.875, 6.122, 13.5], [-6.212, 3.636, 13.572], [-1.926, 6.672, 10.275], [-4.334, 4.17, 10.275], [-0.963, 3.336, 10.275], [-6.742, 1.668, 10.275], [-3.371, 0.834, 10.275], [0.0, 0.0, 10.275], [-5.779, -1.668, 10.275], [-5.297, 7.507, 10.275], [-7.705, 5.004, 10.275], [-2.408, 4.726, 8.639], [-4.816, 2.224, 8.639], [-1.445, 1.39, 8.639], [-7.223, -0.278, 8.639], [-3.852, -1.112, 8.639], [-3.371, 8.063, 8.639], [-6.26, -3.614, 8.639], [-5.779, 5.56, 8.639], [-8.186, 3.058, 8.639], [-7.705, -2.224, 7.0], [-2.889, 2.78, 7.0], [-6.742, -5.56, 7.0], [-5.297, 0.278, 7.0], [-1.926, -0.556, 7.0], [-8.668, 1.112, 7.0], [-4.334, -3.058, 7.0], [-3.852, 6.116, 7.0], [-6.26, 3.614, 7.0]]}, "structure_after_dft": {"cell_A": [[-2.889, 10.009, 0.0], [-7.223, -7.507, 0.0], [0.0, 0.0, 34.197]], "symbols": ["Mo", "N", "Si", "N", "N", "Si", "N", "Mo", "N", "Si", "N", "N", "Si", "N", "Mo", "N", "Si", "N", "N", "Si", "N", "Mo", "N", "Si", "N", "N", "Si", "N", "Mo", "N", "Si", "N", "N", "Si", "N", "Mo", "N", "Si", "N", "N", "Si", "N", "Mo", "N", "Si", "N", "N", "Si", "N", "Mo", "N", "Si", "N", "N", "Si", "N", "Mo", "N", "Si", "N", "N", "Si", "N", "Mo", "N", "Si", "N", "N", "Si", "N", "Mo", "N", "Si", "N", "N", "Si", "N", "Mo", "N", "Si", "N", "N", "Si", "N", "Mo", "N", "Si", "N", "N", "Si", "N", "Se", "Se", "Se", "Se", "Se", "Se", "Se", "Se", "Se", "Ta", "Ta", "Ta", "Ta", "Ta", "Ta", "Ta", "Ta", "Ta", "Se", "Se", "Se", "Se", "Se", "Se", "Se", "Se", "Se", "Se", "Se", "Se", "Se", "Se", "Se", "Se", "Se", "Se", "Ta", "Ta", "Ta", "Ta", "Ta", "Ta", "Ta", "Ta", "Ta", "Se", "Se", "Se", "Se", "Se", "Se", "Se", "Se", "Se"], "positions_A": [[-8.133, 3.181, 23.627], [-8.132, 4.849, 24.874], [-8.132, 4.849, 26.609], [-6.688, 4.015, 27.106], [-8.132, 4.849, 22.38], [-8.132, 4.849, 20.645], [-6.686, 4.013, 20.151], [-9.577, 5.683, 23.629], [-9.577, 7.351, 24.876], [-9.577, 7.351, 26.61], [-8.132, 6.517, 27.106], [-9.576, 7.352, 22.385], [-9.577, 7.353, 20.651], [-8.133, 6.519, 20.153], [-11.022, 8.186, 23.631], [-11.022, 9.854, 24.876], [-11.022, 9.854, 26.61], [-9.577, 9.02, 27.107], [-11.023, 9.854, 22.385], [-11.025, 9.854, 20.651], [-9.58, 9.022, 20.16], [-6.688, 5.683, 23.629], [-6.688, 7.351, 24.876], [-6.688, 7.351, 26.61], [-5.243, 6.517, 27.107], [-6.688, 7.352, 22.384], [-6.688, 7.35, 20.65], [-5.244, 6.513, 20.161], [-8.132, 8.186, 23.63], [-8.133, 9.854, 24.876], [-8.133, 9.854, 26.61], [-6.688, 9.02, 27.106], [-8.132, 9.854, 22.384], [-8.133, 9.854, 20.65], [-6.689, 9.018, 20.153], [-9.577, 10.688, 23.629], [-9.578, 12.356, 24.874], [-9.577, 12.356, 26.609], [-8.133, 11.522, 27.106], [-9.577, 12.355, 22.381], [-9.578, 12.354, 20.645], [-8.131, 11.521, 20.153], [-5.244, 8.185, 23.63], [-5.243, 9.854, 24.875], [-5.243, 9.854, 26.61], [-3.798, 9.02, 27.106], [-5.244, 9.853, 22.384], [-5.244, 9.853, 20.65], [-3.801, 9.017, 20.153], [-6.688, 10.687, 23.63], [-6.688, 12.356, 24.876], [-6.688, 12.356, 26.61], [-5.243, 11.522, 27.106], [-6.688, 12.354, 22.385], [-6.686, 12.355, 20.651], [-5.241, 11.522, 20.157], [-8.133, 13.189, 23.63], [-8.133, 14.857, 24.876], [-8.133, 14.858, 26.61], [-6.688, 14.024, 27.107], [-8.133, 14.856, 22.385], [-8.132, 14.854, 20.65], [-6.685, 14.022, 20.16], [-2.354, 8.186, 23.63], [-2.354, 9.854, 24.874], [-2.354, 9.854, 26.609], [-0.909, 9.02, 27.106], [-2.355, 9.854, 22.381], [-2.356, 9.854, 20.645], [-0.912, 9.019, 20.152], [-3.798, 10.688, 23.629], [-3.798, 12.356, 24.875], [-3.798, 12.356, 26.61], [-2.354, 11.522, 27.106], [-3.798, 12.356, 22.383], [-3.797, 12.358, 20.648], [-2.354, 11.523, 20.15], [-5.243, 13.19, 23.63], [-5.243, 14.858, 24.876], [-5.243, 14.858, 26.611], [-3.798, 14.024, 27.107], [-5.243, 14.858, 22.387], [-5.243, 14.858, 20.653], [-3.798, 14.027, 20.159], [-6.688, 15.692, 23.631], [-6.688, 17.36, 24.876], [-6.688, 17.36, 26.611], [-5.243, 16.526, 27.107], [-6.689, 17.36, 22.386], [-6.69, 17.359, 20.653], [-5.246, 16.525, 20.162], [-1.91, 6.739, 16.687], [-4.398, 4.161, 16.683], [-0.924, 3.294, 16.689], [-6.74, 1.669, 16.778], [-3.391, 0.8, 16.929], [-0.009, 0.005, 16.773], [-5.742, -1.653, 16.93], [-5.33, 7.546, 16.924], [-7.71, 5.019, 16.776], [-2.404, 4.734, 15.243], [-4.754, 1.988, 15.154], [-1.628, 1.216, 15.159], [-6.985, -0.336, 15.157], [-3.862, -1.103, 15.15], [-3.612, 8.129, 15.156], [-6.095, -3.426, 15.157], [-5.851, 5.807, 15.16], [-8.182, 3.058, 15.086], [-7.705, -2.218, 13.541], [-2.896, 2.778, 13.546], [-6.787, -5.518, 13.636], [-5.278, 0.259, 13.388], [-1.964, -0.561, 13.393], [-8.684, 1.062, 13.628], [-4.331, -3.021, 13.394], [-3.862, 6.126, 13.547], [-6.209, 3.636, 13.628], [-1.926, 6.672, 10.462], [-4.334, 4.17, 10.462], [-0.963, 3.336, 10.462], [-6.742, 1.668, 10.462], [-3.371, 0.834, 10.462], [0.0, 0.0, 10.462], [-5.779, -1.668, 10.462], [-5.297, 7.507, 10.462], [-7.705, 5.004, 10.462], [-2.408, 4.726, 8.826], [-4.816, 2.224, 8.826], [-1.445, 1.39, 8.826], [-7.223, -0.278, 8.826], [-3.852, -1.112, 8.826], [-3.371, 8.063, 8.826], [-6.26, -3.614, 8.826], [-5.779, 5.56, 8.826], [-8.186, 3.058, 8.826], [-7.705, -2.224, 7.182], [-2.889, 2.78, 7.182], [-6.742, -5.56, 7.182], [-5.297, 0.278, 7.182], [-1.926, -0.556, 7.182], [-8.668, 1.112, 7.182], [-4.334, -3.058, 7.182], [-3.852, 6.116, 7.182], [-6.26, 3.614, 7.182]]}}], "notes_on_the_results": {"notes": ["the contact's top layer has distorted, by up to 0.25 Å, as in a charge density wave that fits this cell or by the sheet's pull, while the slab's bottom was held flat, so the barriers include any change that this makes in the contact"]}, "run_times": ["starting structure from the learned potential PET-MAD (145 atoms): 115 s on 16 vCPUs (AMD EPYC).", "r²SCAN+rVV10 relaxation in our DFT code (145 atoms): 806 s on 60 vCPUs (AMD EPYC).", "r²SCAN+rVV10 single point in our DFT code (145 atoms): 499 s on 60 vCPUs (AMD EPYC).", "r²SCAN+rVV10 single points on the whole and its two parts in our DFT code (145 atoms): 279 s on 60 vCPUs (AMD EPYC).", "single point in r²SCAN+rVV10, in our DFT code (54 atoms): 117 s on 16 vCPUs (Intel Xeon)."]}